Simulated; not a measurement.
{"formula": "Mg3Ta2O8", "space_group": "C2/c", "property": "relaxed structure and formation energy", "method": {"name": "r²SCAN", "program": "dft", "known_error": "On oxides and halides in our tests, it missed measured formation enthalpies by 0.07 eV per atom and volumes by 1% on average. Its competing phases and elements may have used one too. Put on one zero, their energies agreed within 0.13 meV per atom in nine of ten, but about one magnetic run in fifty ended in another state."}, "notes": ["A learned potential took the relaxation's first steps, and DFT finished it. No distortion of lower symmetry was looked for, except any that an order of spins or orbitals brings, so the crystal may be unstable against one.", "The values with spin–orbit coupling rest on a further run, with no atom moved. All the others leave it out.", "The hull is built from a list of measured and predicted phases of these elements, in the same method. Most of those were relaxed by a learned potential and then loosely by DFT, which in a few left the potential's cell as it was.", "In our tests the cohesive energies of 22 transition metals missed by 0.4 eV per atom on average, and a compound carries its elements' errors in proportion.", "A label such as Mg1 counts that element's sites, in the structure's order.", "The formation energy is relative to hcp Mg, bcc Ta and O₂ molecules.", "In a wide-gap oxide of Ti, V, Nb, Ta, Mo or W, the gap in r²SCAN is typically 0 to 15% below the measured edge of absorption, by our tests."], "values": {"formation_energy_eV_per_atom": -3.051, "energy_above_hull_meV_per_atom": 57, "cohesive_energy_eV_per_atom": 6.42, "band_gap_eV": 5.11, "gap_is_direct": false, "least_direct_gap_eV": 5.14, "density_g_per_cm3": 5.84, "volume_Å3_per_atom": 12.31, "magnetic_order": "none", "formation_energy_with_spin_orbit_eV_per_atom": -3.049, "band_gap_with_spin_orbit_eV": 5.08, "least_direct_gap_with_spin_orbit_eV": 5.08, "dimensions_of_bonding": 3, "is_polar": false, "nearest_neighbours_Å": {"Ta–O": 1.89, "Mg–O": 1.95}, "neighbours": {"Mg1 and Mg2": "4 O at 1.95 to 2.02 Å [MgO₄, with angles of 87 to 118°]", "Ta": "6 O at 1.89 to 2.13 Å [TaO₆ octahedron, uneven bonds, angles 74 to 101°]", "O1 and O3": "1 Mg at 1.95 to 1.96 Å and 2 Ta at 1.98 to 2.13 Å", "O2 and O4": "1 Ta at 1.89 to 1.90 Å and 2 Mg at 1.96 to 2.02 Å"}, "shortest_distances_of_other_pairs_Å": {"Mg–Mg": 2.9, "Ta–Ta": 3.24, "Mg–Ta": 3.32}, "lowest_mixture_of_other_formulas": [{"formula": "Mg4Ta2O9", "space_group": "P-3c1", "share_of_atoms": 0.769, "formation_energy_eV_per_atom": -3.098, "structure_is_from": "the Materials Project"}, {"formula": "MgTa2O6", "space_group": "Pbcn", "share_of_atoms": 0.231, "formation_energy_eV_per_atom": -3.141, "structure_is_by_analogy": true}], "energy_above_that_mixture_meV_per_atom": 57}, "structure": {"cell": {"a": 8.895, "b": 8.407, "c": 9.479, "beta": 115.39}, "sites": [["Mg", "4e", 0, 0.2439, 0.25], ["Mg", "8f", 0.1576, 0.4708, 0.9941], ["Ta", "8f", 0.0821, 0.1421, 0.6271], ["O", "8f", 0.0358, 0.1002, 0.105], ["O", "8f", 0.0579, 0.3624, 0.582], ["O", "8f", 0.1488, 0.1423, 0.8548], ["O", "8f", 0.1966, 0.383, 0.3506]], "relaxed_in": "r²SCAN", "before_relaxation": {"source": "a guess, made by putting other elements into another crystal's structure, and relaxing or resizing it with learned potentials", "space_group": "C2/c", "cell": {"a": 8.879, "b": 8.438, "c": 9.496, "beta": 115.59}, "sites": [["Mg", "4e", 0, 0.2425, 0.25], ["Mg", "8f", 0.1582, 0.4744, 0.9947], ["Ta", "8f", 0.0804, 0.143, 0.6264], ["O", "8f", 0.0365, 0.1001, 0.1047], ["O", "8f", 0.0561, 0.3626, 0.5833], ["O", "8f", 0.1491, 0.1398, 0.8542], ["O", "8f", 0.1975, 0.3798, 0.3523]]}}, "notes_on_the_results": {"notes": ["Through its 4 O, Mg1 shares corners with 2 Mg (Mg–O–Mg 109°) and 6 Ta. Through its 4 O, Mg2 shares an edge with 1 Mg, and corners with 1 Mg (Mg–O–Mg 109°) and 5 Ta. Through its 6 O, Ta shares edges with 2 Ta, and corners with 8 Mg.", "The MgTa₂O₆ in the mixture lies 6 meV per atom below a measured form, which is in space group P4_2/mnm (COD 2002433).", "Another structure of this formula, one built by analogy with a form of Mg₃V₂O₈, in space group Cmce, lies 20 meV per atom above the crystal.", "The relaxed crystal is itself among the listed phases, one built by analogy with a form of Zn₃Ta₂O₈.", "No moments survive from a start with parallel spins.", "The band gap is indirect, from a point near k = (0.03, 0, 0.23) to a point near k = (0, 0.48, 0). The least direct gap lies at a point near k = (0.03, 0, 0.23). Here k is in the reciprocal axes of the conventional cell."]}, "run_times": {"relaxation_and_ground_state": ["The learned potential PET-MAD, first guess at the structure, which DFT may not use (26 atoms): 12 s on 4 vCPUs (AMD EPYC).", "r²SCAN single point, 2 runs (26 atoms): 8 s (32 k-points, spin-polarised) and 14 s (144 k-points) on 16 vCPUs (AMD EPYC).", "r²SCAN single point (26 atoms, 24 k-points): 9 s on 4 vCPUs (AMD EPYC).", "r²SCAN relaxation (26 atoms, 32 k-points, 5 steps): 7 s on 16 vCPUs (AMD EPYC).", "r²SCAN single point with band energies, 2 runs (26 atoms, 32 k-points): 7 s (bands at 20 k-points) and 16 s (bands at 90 k-points) on 16 vCPUs (AMD EPYC).", "r²SCAN+SOC single point with band energies (26 atoms, 24 k-points, bands at 13 k-points): 16 s on 16 vCPUs (AMD EPYC).", "Together these used 20 vCPU-minutes."]}}